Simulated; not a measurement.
{"series": "on α-cristobalite SiO₂(101) with 4.9 single silanols per nm²: first a precursor of Mo binds at O–H and loses NMe₂ as HNMe₂; and in this step H₂O replaces the grafted group's NMe₂ with OH, releasing HNMe₂", "what_changes": "the rest of the precursor", "about": "These values are gathered from the members' own records, and the series may have further members that aren't given here. A pair of members is compared in the methods that have both. The methods disagree on it if two put it in opposite orders, each by more than any stated margin, and it's otherwise too close to tell if one is within that margin. Signs are counted likewise. A percentage is null where the mean size is within the margin. Agreement between methods doesn't show that they're right.", "quantities": [{"quantity": "the barrier from the lowest earlier minimum on the surface to the saddle, in eV", "methods_and_checks": [{"for": ["Mo(NMe₂)₄"], "about": "Plane-wave PAW DFT on slabs in the DFT code, with no zero-point terms. A learned potential proposed the structures, r²SCAN+rVV10 converged them, and any other method is a single point on those. This sort of step missed our check against measurements. Against 4 measured apparent activation energies, of silanes with silica's OH and of water with Al–CH₃, with zero-point terms added, r²SCAN+rVV10 was off by 0.27 eV on average (31% of their mean size), and too low in 2. On the same structures the error was 0.26 eV (30%) in HSE06-D3(BJ), 0.28 eV (33%) in rev-vdW-DF2, 0.48 eV (56%) in RPBE. Of 5 differences over 0.3 eV between those cases, r²SCAN+rVV10 had the right sign in 3, and was off by 0.45 eV (55%) on average. One reference was measured in supercritical CO₂, and one is our slope through two measured rates. No barrier of a metal precursor, or on a nitride, was checked. As a rough test of energies, one molecule's ligand exchanges in r²SCAN+rVV10 released this share of a whole cycle's measured heat, which includes the film's condensation: 72% for Al₂O₃. RPBE has no dispersion term, so can put a state that dispersion binds, as it does a large adsorbed molecule, far too high. The methods' agreement is therefore also counted without it. A value “on a cluster” is a hybrid's on the slab, corrected to the named method on a cluster that is cut from it, and so isn't independent of that hybrid's."}, {"for": ["Mo(NtBu)₂(NMe₂)₂"], "about": "Plane-wave PAW DFT on slabs in the DFT code, with no zero-point terms. A learned potential proposed the structures, r²SCAN+rVV10 converged them, and any other method is a single point on those. This sort of step missed our check against measurements. Against 4 measured apparent activation energies, of silanes with silica's OH and of water with Al–CH₃, with zero-point terms added, r²SCAN+rVV10 was off by 0.27 eV on average (31% of their mean size), and too low in 2. On the same structures the error was 0.26 eV (30%) in HSE06-D3(BJ), 0.28 eV (33%) in rev-vdW-DF2, 0.48 eV (56%) in RPBE. Of 5 differences over 0.3 eV between those cases, r²SCAN+rVV10 had the right sign in 3, and was off by 0.45 eV (55%) on average. One reference was measured in supercritical CO₂, and one is our slope through two measured rates. No barrier of a metal precursor, or on a nitride, was checked. As a rough test of energies, one molecule's ligand exchanges in r²SCAN+rVV10 released this share of a whole cycle's measured heat, which includes the film's condensation: 72% for Al₂O₃. RPBE has no dispersion term, so can put a state that dispersion binds, as it does a large adsorbed molecule, far too high. The methods' agreement is therefore also counted without it."}], "members": [{"member": "Mo(NMe₂)₄", "note": "Its own record lists a doubt.", "r²SCAN+rVV10": 0.21, "CCSD(T) on a cluster": 0.26, "HSE06-D3(BJ)": 0.35, "rev-vdW-DF2": 0.31, "RPBE": 0.55, "ωB97M-V": 0.24}, {"member": "Mo(NtBu)₂(NMe₂)₂", "r²SCAN+rVV10": 0.44, "HSE06-D3(BJ)": 0.59, "rev-vdW-DF2": 0.5, "RPBE": 0.77, "ωB97M-V": 0.53}], "agreement": {"margin": 0.03, "all methods but CCSD(T) on a cluster and RPBE": {"on_each_member's_sign": {"agree": 2, "disagree": 0}, "on_each_pair's_order": {"agree": 1, "disagree": 0}}, "all methods": {"on_each_member's_sign": {"agree": 2, "disagree": 0}, "on_each_pair's_order": {"agree": 1, "disagree": 0}}, "HSE06-D3(BJ) against r²SCAN+rVV10": {"on_each_member's_sign": {"agree": 2, "disagree": 0}, "on_each_pair's_order": {"agree": 1, "disagree": 0}, "mean_difference": 0.145, "mean_absolute_difference_as_percent_of_the_mean_size": 44.6, "mean_absolute_difference_in_changes_between_members_as_percent_of_their_mean_size": 4.3}, "rev-vdW-DF2 against r²SCAN+rVV10": {"on_each_member's_sign": {"agree": 2, "disagree": 0}, "on_each_pair's_order": {"agree": 1, "disagree": 0}, "mean_difference": 0.08, "mean_absolute_difference_as_percent_of_the_mean_size": 24.6, "mean_absolute_difference_in_changes_between_members_as_percent_of_their_mean_size": 17.4}, "ωB97M-V against r²SCAN+rVV10": {"on_each_member's_sign": {"agree": 2, "disagree": 0}, "on_each_pair's_order": {"agree": 1, "disagree": 0}, "mean_difference": 0.06, "mean_absolute_difference_as_percent_of_the_mean_size": 18.5, "mean_absolute_difference_in_changes_between_members_as_percent_of_their_mean_size": 26.1}, "RPBE against r²SCAN+rVV10": {"on_each_member's_sign": {"agree": 2, "disagree": 0}, "on_each_pair's_order": {"agree": 1, "disagree": 0}, "mean_difference": 0.335, "mean_absolute_difference_as_percent_of_the_mean_size": 103.1, "mean_absolute_difference_in_changes_between_members_as_percent_of_their_mean_size": 4.3}}}, {"quantity": "the largest rise on the whole way from the reactants to the products, any desorption included, in eV", "methods_and_checks": [{"for": ["Mo(NMe₂)₄"], "about": "Plane-wave PAW DFT on slabs in the DFT code, with no zero-point terms. A learned potential proposed the structures, r²SCAN+rVV10 converged them, and any other method is a single point on those. This sort of step missed our check against measurements. Against 4 measured apparent activation energies, of silanes with silica's OH and of water with Al–CH₃, with zero-point terms added, r²SCAN+rVV10 was off by 0.27 eV on average (31% of their mean size), and too low in 2. On the same structures the error was 0.26 eV (30%) in HSE06-D3(BJ), 0.28 eV (33%) in rev-vdW-DF2, 0.48 eV (56%) in RPBE. Of 5 differences over 0.3 eV between those cases, r²SCAN+rVV10 had the right sign in 3, and was off by 0.45 eV (55%) on average. One reference was measured in supercritical CO₂, and one is our slope through two measured rates. No barrier of a metal precursor, or on a nitride, was checked. As a rough test of energies, one molecule's ligand exchanges in r²SCAN+rVV10 released this share of a whole cycle's measured heat, which includes the film's condensation: 72% for Al₂O₃. RPBE has no dispersion term, so can put a state that dispersion binds, as it does a large adsorbed molecule, far too high. The methods' agreement is therefore also counted without it. A value “on a cluster” is a hybrid's on the slab, corrected to the named method on a cluster that is cut from it, and so isn't independent of that hybrid's."}, {"for": ["Mo(NtBu)₂(NMe₂)₂"], "about": "Plane-wave PAW DFT on slabs in the DFT code, with no zero-point terms. A learned potential proposed the structures, r²SCAN+rVV10 converged them, and any other method is a single point on those. This sort of step missed our check against measurements. Against 4 measured apparent activation energies, of silanes with silica's OH and of water with Al–CH₃, with zero-point terms added, r²SCAN+rVV10 was off by 0.27 eV on average (31% of their mean size), and too low in 2. On the same structures the error was 0.26 eV (30%) in HSE06-D3(BJ), 0.28 eV (33%) in rev-vdW-DF2, 0.48 eV (56%) in RPBE. Of 5 differences over 0.3 eV between those cases, r²SCAN+rVV10 had the right sign in 3, and was off by 0.45 eV (55%) on average. One reference was measured in supercritical CO₂, and one is our slope through two measured rates. No barrier of a metal precursor, or on a nitride, was checked. As a rough test of energies, one molecule's ligand exchanges in r²SCAN+rVV10 released this share of a whole cycle's measured heat, which includes the film's condensation: 72% for Al₂O₃. RPBE has no dispersion term, so can put a state that dispersion binds, as it does a large adsorbed molecule, far too high. The methods' agreement is therefore also counted without it."}], "members": [{"member": "Mo(NMe₂)₄", "note": "Its own record lists a doubt.", "r²SCAN+rVV10": 0.92, "CCSD(T) on a cluster": 1.04, "HSE06-D3(BJ)": 0.86, "rev-vdW-DF2": 0.84, "RPBE": 0.55, "ωB97M-V": 0.95}, {"member": "Mo(NtBu)₂(NMe₂)₂", "r²SCAN+rVV10": 0.85, "HSE06-D3(BJ)": 0.85, "rev-vdW-DF2": 0.81, "RPBE": 0.77, "ωB97M-V": 0.85}], "agreement": {"margin": 0.03, "all methods but CCSD(T) on a cluster and RPBE": {"on_each_member's_sign": {"agree": 2, "disagree": 0}, "on_each_pair's_order": {"agree": 0, "disagree": 0, "too_close_to_tell": 1}}, "all methods": {"on_each_member's_sign": {"agree": 2, "disagree": 0}, "on_each_pair's_order": {"agree": 0, "disagree": 1}}, "HSE06-D3(BJ) against r²SCAN+rVV10": {"on_each_member's_sign": {"agree": 2, "disagree": 0}, "on_each_pair's_order": {"agree": 0, "disagree": 0, "too_close_to_tell": 1}, "mean_difference": -0.03, "mean_absolute_difference_as_percent_of_the_mean_size": 3.4, "mean_absolute_difference_in_changes_between_members_as_percent_of_their_mean_size": 85.7}, "rev-vdW-DF2 against r²SCAN+rVV10": {"on_each_member's_sign": {"agree": 2, "disagree": 0}, "on_each_pair's_order": {"agree": 0, "disagree": 0, "too_close_to_tell": 1}, "mean_difference": -0.06, "mean_absolute_difference_as_percent_of_the_mean_size": 6.8, "mean_absolute_difference_in_changes_between_members_as_percent_of_their_mean_size": 57.1}, "ωB97M-V against r²SCAN+rVV10": {"on_each_member's_sign": {"agree": 2, "disagree": 0}, "on_each_pair's_order": {"agree": 1, "disagree": 0}, "mean_difference": 0.015, "mean_absolute_difference_as_percent_of_the_mean_size": 1.7, "mean_absolute_difference_in_changes_between_members_as_percent_of_their_mean_size": 42.9}, "RPBE against r²SCAN+rVV10": {"on_each_member's_sign": {"agree": 2, "disagree": 0}, "on_each_pair's_order": {"agree": 0, "disagree": 1}, "mean_difference": -0.225, "mean_absolute_difference_as_percent_of_the_mean_size": 25.4, "mean_absolute_difference_in_changes_between_members_as_percent_of_their_mean_size": 414.3}}}, {"quantity": "the saddle's energy from the gas, in eV", "methods_and_checks": [{"for": ["Mo(NMe₂)₄"], "about": "Plane-wave PAW DFT on slabs in the DFT code, with no zero-point terms. A learned potential proposed the structures, r²SCAN+rVV10 converged them, and any other method is a single point on those. This sort of step missed our check against measurements. Against 4 measured apparent activation energies, of silanes with silica's OH and of water with Al–CH₃, with zero-point terms added, r²SCAN+rVV10 was off by 0.27 eV on average (31% of their mean size), and too low in 2. On the same structures the error was 0.26 eV (30%) in HSE06-D3(BJ), 0.28 eV (33%) in rev-vdW-DF2, 0.48 eV (56%) in RPBE. Of 5 differences over 0.3 eV between those cases, r²SCAN+rVV10 had the right sign in 3, and was off by 0.45 eV (55%) on average. One reference was measured in supercritical CO₂, and one is our slope through two measured rates. No barrier of a metal precursor, or on a nitride, was checked. As a rough test of energies, one molecule's ligand exchanges in r²SCAN+rVV10 released this share of a whole cycle's measured heat, which includes the film's condensation: 72% for Al₂O₃. RPBE has no dispersion term, so can put a state that dispersion binds, as it does a large adsorbed molecule, far too high. The methods' agreement is therefore also counted without it. A value “on a cluster” is a hybrid's on the slab, corrected to the named method on a cluster that is cut from it, and so isn't independent of that hybrid's."}, {"for": ["Mo(NtBu)₂(NMe₂)₂"], "about": "Plane-wave PAW DFT on slabs in the DFT code, with no zero-point terms. A learned potential proposed the structures, r²SCAN+rVV10 converged them, and any other method is a single point on those. This sort of step missed our check against measurements. Against 4 measured apparent activation energies, of silanes with silica's OH and of water with Al–CH₃, with zero-point terms added, r²SCAN+rVV10 was off by 0.27 eV on average (31% of their mean size), and too low in 2. On the same structures the error was 0.26 eV (30%) in HSE06-D3(BJ), 0.28 eV (33%) in rev-vdW-DF2, 0.48 eV (56%) in RPBE. Of 5 differences over 0.3 eV between those cases, r²SCAN+rVV10 had the right sign in 3, and was off by 0.45 eV (55%) on average. One reference was measured in supercritical CO₂, and one is our slope through two measured rates. No barrier of a metal precursor, or on a nitride, was checked. As a rough test of energies, one molecule's ligand exchanges in r²SCAN+rVV10 released this share of a whole cycle's measured heat, which includes the film's condensation: 72% for Al₂O₃. RPBE has no dispersion term, so can put a state that dispersion binds, as it does a large adsorbed molecule, far too high. The methods' agreement is therefore also counted without it."}], "members": [{"member": "Mo(NMe₂)₄", "note": "Its own record lists a doubt.", "r²SCAN+rVV10": -0.46, "CCSD(T) on a cluster": -0.32, "HSE06-D3(BJ)": -0.27, "rev-vdW-DF2": -0.3, "RPBE": 0.34, "ωB97M-V": -0.34}, {"member": "Mo(NtBu)₂(NMe₂)₂", "r²SCAN+rVV10": -0.31, "HSE06-D3(BJ)": -0.14, "rev-vdW-DF2": -0.19, "RPBE": 0.48, "ωB97M-V": -0.13}], "agreement": {"margin": 0.03, "all methods but CCSD(T) on a cluster and RPBE": {"on_each_member's_sign": {"agree": 2, "disagree": 0}, "on_each_pair's_order": {"agree": 1, "disagree": 0}}, "all methods": {"on_each_member's_sign": {"agree": 0, "disagree": 2}, "on_each_pair's_order": {"agree": 1, "disagree": 0}}, "HSE06-D3(BJ) against r²SCAN+rVV10": {"on_each_member's_sign": {"agree": 2, "disagree": 0}, "on_each_pair's_order": {"agree": 1, "disagree": 0}, "mean_difference": 0.18, "mean_absolute_difference_as_percent_of_the_mean_size": 46.8, "mean_absolute_difference_in_changes_between_members_as_percent_of_their_mean_size": 13.3}, "rev-vdW-DF2 against r²SCAN+rVV10": {"on_each_member's_sign": {"agree": 2, "disagree": 0}, "on_each_pair's_order": {"agree": 1, "disagree": 0}, "mean_difference": 0.14, "mean_absolute_difference_as_percent_of_the_mean_size": 36.4, "mean_absolute_difference_in_changes_between_members_as_percent_of_their_mean_size": 26.7}, "ωB97M-V against r²SCAN+rVV10": {"on_each_member's_sign": {"agree": 2, "disagree": 0}, "on_each_pair's_order": {"agree": 1, "disagree": 0}, "mean_difference": 0.15, "mean_absolute_difference_as_percent_of_the_mean_size": 39.0, "mean_absolute_difference_in_changes_between_members_as_percent_of_their_mean_size": 40.0}, "RPBE against r²SCAN+rVV10": {"on_each_member's_sign": {"agree": 0, "disagree": 2}, "on_each_pair's_order": {"agree": 1, "disagree": 0}, "mean_difference": 0.795, "mean_absolute_difference_as_percent_of_the_mean_size": 206.5, "mean_absolute_difference_in_changes_between_members_as_percent_of_their_mean_size": 6.7}}}, {"quantity": "the adsorption energy, in eV", "methods_and_checks": [{"for": ["Mo(NMe₂)₄"], "about": "Plane-wave PAW DFT on slabs in the DFT code, with no zero-point terms. A learned potential proposed the structures, r²SCAN+rVV10 converged them, and any other method is a single point on those. This sort of step missed our check against measurements. Against 4 measured apparent activation energies, of silanes with silica's OH and of water with Al–CH₃, with zero-point terms added, r²SCAN+rVV10 was off by 0.27 eV on average (31% of their mean size), and too low in 2. On the same structures the error was 0.26 eV (30%) in HSE06-D3(BJ), 0.28 eV (33%) in rev-vdW-DF2, 0.48 eV (56%) in RPBE. Of 5 differences over 0.3 eV between those cases, r²SCAN+rVV10 had the right sign in 3, and was off by 0.45 eV (55%) on average. One reference was measured in supercritical CO₂, and one is our slope through two measured rates. No barrier of a metal precursor, or on a nitride, was checked. As a rough test of energies, one molecule's ligand exchanges in r²SCAN+rVV10 released this share of a whole cycle's measured heat, which includes the film's condensation: 72% for Al₂O₃. RPBE has no dispersion term, so can put a state that dispersion binds, as it does a large adsorbed molecule, far too high. The methods' agreement is therefore also counted without it. A value “on a cluster” is a hybrid's on the slab, corrected to the named method on a cluster that is cut from it, and so isn't independent of that hybrid's."}, {"for": ["Mo(NtBu)₂(NMe₂)₂"], "about": "Plane-wave PAW DFT on slabs in the DFT code, with no zero-point terms. A learned potential proposed the structures, r²SCAN+rVV10 converged them, and any other method is a single point on those. This sort of step missed our check against measurements. Against 4 measured apparent activation energies, of silanes with silica's OH and of water with Al–CH₃, with zero-point terms added, r²SCAN+rVV10 was off by 0.27 eV on average (31% of their mean size), and too low in 2. On the same structures the error was 0.26 eV (30%) in HSE06-D3(BJ), 0.28 eV (33%) in rev-vdW-DF2, 0.48 eV (56%) in RPBE. Of 5 differences over 0.3 eV between those cases, r²SCAN+rVV10 had the right sign in 3, and was off by 0.45 eV (55%) on average. One reference was measured in supercritical CO₂, and one is our slope through two measured rates. No barrier of a metal precursor, or on a nitride, was checked. As a rough test of energies, one molecule's ligand exchanges in r²SCAN+rVV10 released this share of a whole cycle's measured heat, which includes the film's condensation: 72% for Al₂O₃. RPBE has no dispersion term, so can put a state that dispersion binds, as it does a large adsorbed molecule, far too high. The methods' agreement is therefore also counted without it."}], "members": [{"member": "Mo(NMe₂)₄", "note": "Its own record lists a doubt.", "r²SCAN+rVV10": -0.67, "CCSD(T) on a cluster": -0.58, "HSE06-D3(BJ)": -0.61, "rev-vdW-DF2": -0.6, "RPBE": -0.21, "ωB97M-V": -0.58}, {"member": "Mo(NtBu)₂(NMe₂)₂", "r²SCAN+rVV10": -0.75, "HSE06-D3(BJ)": -0.73, "rev-vdW-DF2": -0.69, "RPBE": -0.29, "ωB97M-V": -0.66}], "agreement": {"margin": 0.03, "all methods but CCSD(T) on a cluster and RPBE": {"on_each_member's_sign": {"agree": 2, "disagree": 0}, "on_each_pair's_order": {"agree": 1, "disagree": 0}}, "all methods": {"on_each_member's_sign": {"agree": 2, "disagree": 0}, "on_each_pair's_order": {"agree": 1, "disagree": 0}}, "HSE06-D3(BJ) against r²SCAN+rVV10": {"on_each_member's_sign": {"agree": 2, "disagree": 0}, "on_each_pair's_order": {"agree": 1, "disagree": 0}, "mean_difference": 0.04, "mean_absolute_difference_as_percent_of_the_mean_size": 5.6, "mean_absolute_difference_in_changes_between_members_as_percent_of_their_mean_size": 50.0}, "rev-vdW-DF2 against r²SCAN+rVV10": {"on_each_member's_sign": {"agree": 2, "disagree": 0}, "on_each_pair's_order": {"agree": 1, "disagree": 0}, "mean_difference": 0.065, "mean_absolute_difference_as_percent_of_the_mean_size": 9.2, "mean_absolute_difference_in_changes_between_members_as_percent_of_their_mean_size": 12.5}, "ωB97M-V against r²SCAN+rVV10": {"on_each_member's_sign": {"agree": 2, "disagree": 0}, "on_each_pair's_order": {"agree": 1, "disagree": 0}, "mean_difference": 0.09, "mean_absolute_difference_as_percent_of_the_mean_size": 12.7, "mean_absolute_difference_in_changes_between_members_as_percent_of_their_mean_size": 0.0}, "RPBE against r²SCAN+rVV10": {"on_each_member's_sign": {"agree": 2, "disagree": 0}, "on_each_pair's_order": {"agree": 1, "disagree": 0}, "mean_difference": 0.46, "mean_absolute_difference_as_percent_of_the_mean_size": 64.8, "mean_absolute_difference_in_changes_between_members_as_percent_of_their_mean_size": 0.0}}}, {"quantity": "the reaction energy, in eV", "methods_and_checks": [{"for": ["Mo(NMe₂)₄"], "about": "Plane-wave PAW DFT on slabs in the DFT code, with no zero-point terms. A learned potential proposed the structures, r²SCAN+rVV10 converged them, and any other method is a single point on those. This sort of step missed our check against measurements. Against 4 measured apparent activation energies, of silanes with silica's OH and of water with Al–CH₃, with zero-point terms added, r²SCAN+rVV10 was off by 0.27 eV on average (31% of their mean size), and too low in 2. On the same structures the error was 0.26 eV (30%) in HSE06-D3(BJ), 0.28 eV (33%) in rev-vdW-DF2, 0.48 eV (56%) in RPBE. Of 5 differences over 0.3 eV between those cases, r²SCAN+rVV10 had the right sign in 3, and was off by 0.45 eV (55%) on average. One reference was measured in supercritical CO₂, and one is our slope through two measured rates. No barrier of a metal precursor, or on a nitride, was checked. As a rough test of energies, one molecule's ligand exchanges in r²SCAN+rVV10 released this share of a whole cycle's measured heat, which includes the film's condensation: 72% for Al₂O₃. RPBE has no dispersion term, so can put a state that dispersion binds, as it does a large adsorbed molecule, far too high. The methods' agreement is therefore also counted without it. A value “on a cluster” is a hybrid's on the slab, corrected to the named method on a cluster that is cut from it, and so isn't independent of that hybrid's."}, {"for": ["Mo(NtBu)₂(NMe₂)₂"], "about": "Plane-wave PAW DFT on slabs in the DFT code, with no zero-point terms. A learned potential proposed the structures, r²SCAN+rVV10 converged them, and any other method is a single point on those. This sort of step missed our check against measurements. Against 4 measured apparent activation energies, of silanes with silica's OH and of water with Al–CH₃, with zero-point terms added, r²SCAN+rVV10 was off by 0.27 eV on average (31% of their mean size), and too low in 2. On the same structures the error was 0.26 eV (30%) in HSE06-D3(BJ), 0.28 eV (33%) in rev-vdW-DF2, 0.48 eV (56%) in RPBE. Of 5 differences over 0.3 eV between those cases, r²SCAN+rVV10 had the right sign in 3, and was off by 0.45 eV (55%) on average. One reference was measured in supercritical CO₂, and one is our slope through two measured rates. No barrier of a metal precursor, or on a nitride, was checked. As a rough test of energies, one molecule's ligand exchanges in r²SCAN+rVV10 released this share of a whole cycle's measured heat, which includes the film's condensation: 72% for Al₂O₃. RPBE has no dispersion term, so can put a state that dispersion binds, as it does a large adsorbed molecule, far too high. The methods' agreement is therefore also counted without it."}], "members": [{"member": "Mo(NMe₂)₄", "note": "Its own record lists a doubt.", "r²SCAN+rVV10": -0.33, "HSE06-D3(BJ)": -0.25, "rev-vdW-DF2": -0.21, "RPBE": -0.39, "ωB97M-V": -0.39}, {"member": "Mo(NtBu)₂(NMe₂)₂", "r²SCAN+rVV10": -0.03, "HSE06-D3(BJ)": 0.02, "rev-vdW-DF2": 0.02, "RPBE": -0.32, "ωB97M-V": -0.05}], "agreement": {"margin": 0.03, "all methods but RPBE": {"on_each_member's_sign": {"agree": 1, "disagree": 0, "too_close_to_tell": 1}, "on_each_pair's_order": {"agree": 1, "disagree": 0}}, "all methods": {"on_each_member's_sign": {"agree": 1, "disagree": 0, "too_close_to_tell": 1}, "on_each_pair's_order": {"agree": 1, "disagree": 0}}, "HSE06-D3(BJ) against r²SCAN+rVV10": {"on_each_member's_sign": {"agree": 1, "disagree": 0, "too_close_to_tell": 1}, "on_each_pair's_order": {"agree": 1, "disagree": 0}, "mean_difference": 0.065, "mean_absolute_difference_as_percent_of_the_mean_size": 36.1, "mean_absolute_difference_in_changes_between_members_as_percent_of_their_mean_size": 10.0}, "rev-vdW-DF2 against r²SCAN+rVV10": {"on_each_member's_sign": {"agree": 1, "disagree": 0, "too_close_to_tell": 1}, "on_each_pair's_order": {"agree": 1, "disagree": 0}, "mean_difference": 0.085, "mean_absolute_difference_as_percent_of_the_mean_size": 47.2, "mean_absolute_difference_in_changes_between_members_as_percent_of_their_mean_size": 23.3}, "ωB97M-V against r²SCAN+rVV10": {"on_each_member's_sign": {"agree": 1, "disagree": 0, "too_close_to_tell": 1}, "on_each_pair's_order": {"agree": 1, "disagree": 0}, "mean_difference": -0.04, "mean_absolute_difference_as_percent_of_the_mean_size": 22.2, "mean_absolute_difference_in_changes_between_members_as_percent_of_their_mean_size": 13.3}, "RPBE against r²SCAN+rVV10": {"on_each_member's_sign": {"agree": 1, "disagree": 0, "too_close_to_tell": 1}, "on_each_pair's_order": {"agree": 1, "disagree": 0}, "mean_difference": -0.175, "mean_absolute_difference_as_percent_of_the_mean_size": 97.2, "mean_absolute_difference_in_changes_between_members_as_percent_of_their_mean_size": 76.7}}}]}